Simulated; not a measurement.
{"material": "amorphous SiO₂/largely crystalline HfO₂ with an oxide layer of 75% C and 25% Al", "family": "dipole layers between amorphous silica and largely crystalline hafnia", "design": {"dopant": "C", "codopant": "Al", "share": 25}, "added_cations_1e14_per_cm2": {"Al": 1.81, "C": 5.44}, "method": "Learned potentials made this structure. NEP89 quenched the two films, and PET-MAD relaxed them, and then, with every mass set to 25 u, melted the middle of the stack at 5000 K, held it at 3200 K for 4.5 ps, cooled it to 1400 K in 9 ps and then to 100 K, and relaxed it. r²SCAN at 500 eV (PAW, Γ point, dipole correction) then relaxed it for up to 12 steps, towards 0.12 eV/Å. Atoms tagged 0 stayed where the potentials put them, and those tagged 2 moved as one body. The undoped stacks' and crystalline oxides' values were calculated beforehand in the DFT code, with the same PAW files. A threshold shift is the vacuum step of a blank, which is the same stack with a layer of HfO₂, less this stack's. In trials with C alone, no chain of bonds joined the silica to the hafnia in 12 of 16 cells. The shift of such a cell is that of two separate faces with the oxide between them, and not of a bonded gate stack. About half of the carbon was free CO₂.", "check_against_measurements": "This method missed its check: for six elements, differences between mean shifts were 0.32 V off, where 0.25 was allowed and predicting no change gives 0.44. That supports a large change's direction, and not its size. The other quantities are unchecked. Measured with Al alone, in other stacks: +40 mV for each 10¹⁴/cm² (Suarez-Segovia et al., IEEE Electron Device Letters), and +0.12 V for 0.56 nm of its oxide (Zheng et al., IEEE Transactions on Electron Devices, 2022). No measured shift was compared for C.", "limits": "There is no silicon channel, gate metal or fixed charge, and the layer was put at the interface by hand. The potentials have no explicit long-range electrostatics. PET-MAD's energies favour large dipoles more than r²SCAN's do, so it probably exaggerates differences between layers. The slab's free faces can set its gap. The melt's height is fixed by an assumed volume for each oxide, which the added thickness mostly repeats.", "note": "This is one small glass. Its step scatters from glass to glass by 0.6 to 1.2 V, depending on the layer, so only the mean of many is a prediction. A state's shares are as the DFT code divides it among the atoms, and another division would give other shares.", "zero_of_the_shifts": "The blank only adds HfO₂ to HfO₂, which should shift nothing, yet its vacuum step lies 0.26 ± 0.05 V from that of the stack with no layer, for an unknown cause. So the zero of these shifts is unsure by about that much, and those from the blank were mostly more negative than the measured ones.", "threshold_shift_of_all_cells_V": {"mean": -0.354, "standard_error": 0.119, "cells": 121, "mean_from_the_stack_with_no_layer": -0.088}, "r2SCAN": {"vacuum_step_hafnia_less_silica_eV": -0.975, "slab_gap_eV": 4.358, "highest_filled_state_shares": {"Si": 0.0, "O": 0.93, "Hf": 0.07, "C": 0.0, "Al": 0.0}, "lowest_empty_state_shares": {"Si": 0.0, "O": 0.4, "Hf": 0.6, "C": 0.0, "Al": 0.0}, "threshold_shift_V": -1.046, "largest_force_left_eV_per_angstrom": 0.066, "dopants": {"Al": {"effective_coordination_number": 4.25, "oxygen_bond_angstrom": 1.809, "share_of_its_oxygens_on_Si": 0.0, "share_of_its_oxygens_on_Hf": 0.88}, "C": {"effective_coordination_number": 2.11, "oxygen_bond_angstrom": 1.178, "share_of_its_oxygens_on_Si": 0.15, "share_of_its_oxygens_on_Hf": 0.0}}, "Si_O_Si_bridges": 46, "oxygens_on_one_Si": 4, "O_O_bonds": 0}, "structure_from_the_learned_potentials": {"cell_angstrom": [10.5, 10.5, 30.0], "elements": "Si O O Si O O Si O O O O O O O O O O O Si Si O Si O O O O Si Si O O Si O O Si Si O Si O Si Si O O O O Si Si O O O O O O O Si Si O O O Si Si Si O O Si O O O Si O O O Si O Hf Hf O Hf O O O Hf O O Hf O O O O O O Hf Hf Hf O O O O Hf O Hf Hf O O Hf Hf O O Hf O Hf Hf O Hf O Hf O Hf O O O O O Hf O O Hf O O O Hf O O O O O O O O O O O Hf O Hf C C O O O O O O O O C O O O O Al O C O O C Al C", "tags": "11011001011100100110111101100100010001010000011110010010001101101000101011122212211221222112121122221112122112222112111122112212112121122122111211111111111111111111111", "positions_angstrom": [[3.956, 9.689, 11.536], [3.077, 6.502, 9.891], [6.627, 9.704, 5.458], [8.998, 0.913, 10.896], [7.403, 6.321, 12.349], [6.718, 4.893, 7.652], [4.509, 2.993, 8.365], [5.888, 2.934, 9.243], [7.6, 8.615, 7.75], [10.272, 0.241, 11.687], [5.206, 5.974, 11.038], [4.989, 6.447, 13.532], [5.556, 5.339, 5.314], [1.045, 4.351, 5.975], [4.146, 9.825, 9.932], [8.348, 3.036, 8.315], [1.243, 9.675, 5.589], [7.46, 4.995, 10.07], [1.816, 5.838, 10.753], [0.204, 8.68, 6.365], [3.844, 8.147, 11.94], [5.965, 9.892, 13.604], [2.618, 10.466, 12.062], [0.724, 6.92, 10.272], [4.457, 6.346, 7.434], [7.827, 1.187, 12.019], [4.142, 6.576, 12.131], [7.862, 9.688, 6.535], [9.864, 2.401, 6.278], [1.136, 4.345, 10.574], [4.021, 10.445, 8.474], [7.293, 3.114, 5.867], [2.915, 6.08, 5.341], [0.684, 2.9, 9.915], [3.371, 5.82, 8.497], [4.822, 3.277, 6.785], [7.117, 3.914, 8.895], [8.152, 10.412, 9.868], [1.555, 5.878, 6.231], [6.793, 6.276, 10.842], [3.652, 4.265, 8.914], [3.831, 10.454, 5.354], [1.917, 5.953, 7.812], [3.85, 1.557, 8.564], [6.113, 4.17, 6.313], [1.319, 0.24, 11.134], [6.875, 7.764, 10.117], [9.26, 8.859, 15.272], [5.301, 10.3, 12.187], [1.891, 1.73, 6.207], [5.171, 9.845, 7.493], [1.623, 1.676, 10.431], [8.015, 0.734, 7.023], [0.844, 2.901, 6.711], [6.588, 6.852, 13.666], [9.223, 9.119, 5.857], [2.683, 10.059, 7.639], [0.941, 3.118, 8.325], [0.349, 8.327, 9.517], [7.904, 8.808, 9.379], [2.395, 0.167, 6.152], [2.66, 5.835, 12.175], [6.769, 8.481, 13.549], [8.362, 2.306, 6.844], [1.298, 9.457, 10.156], [4.749, 7.971, 5.435], [0.517, 7.113, 5.974], [4.431, 6.442, 5.82], [9.298, 8.211, 9.874], [0.293, 8.938, 7.972], [9.677, 2.306, 10.316], [5.069, 9.499, 5.894], [7.677, 7.471, 20.344], [6.233, 2.28, 20.442], [9.046, 0.626, 19.138], [3.671, 9.202, 22.866], [4.789, 7.453, 23.155], [6.154, 0.45, 24.627], [1.099, 2.908, 13.457], [3.67, 5.707, 22.867], [4.786, 0.452, 23.152], [2.377, 6.261, 19.357], [10.048, 9.133, 19.183], [7.452, 9.196, 24.256], [3.671, 2.204, 22.864], [0.037, 7.482, 21.006], [8.922, 5.699, 22.867], [6.198, 2.196, 22.669], [8.596, 0.446, 24.678], [8.058, 4.714, 17.527], [6.995, 6.242, 17.032], [2.204, 9.2, 24.26], [1.032, 5.521, 20.548], [3.347, 3.954, 24.679], [5.673, 6.182, 18.662], [7.581, 4.262, 20.451], [8.596, 3.944, 24.676], [4.786, 3.955, 23.152], [8.601, 7.448, 24.684], [7.449, 2.195, 24.253], [3.883, 0.343, 19.253], [8.541, 7.453, 17.742], [7.592, 0.115, 20.414], [2.201, 2.202, 24.255], [3.888, 7.368, 19.006], [0.905, 3.953, 24.629], [8.923, 9.196, 22.866], [1.002, 9.356, 20.549], [9.99, 5.758, 19.222], [10.04, 7.448, 23.158], [10.036, 3.947, 23.153], [0.952, 9.191, 22.675], [7.452, 5.697, 24.256], [10.266, 0.495, 21.031], [6.39, 9.093, 20.586], [3.353, 7.455, 24.686], [1.043, 2.341, 20.583], [10.313, 2.298, 18.948], [7.166, 6.237, 15.024], [5.076, 0.357, 21.052], [6.2, 9.194, 22.671], [6.159, 7.448, 24.629], [4.738, 9.256, 16.593], [2.129, 0.731, 20.137], [6.155, 3.951, 24.627], [2.201, 5.703, 24.259], [10.203, 8.156, 13.281], [0.948, 2.196, 22.671], [5.137, 4.011, 21.037], [8.975, 3.913, 19.086], [6.199, 5.698, 22.671], [2.774, 8.901, 19.747], [0.949, 5.696, 22.673], [0.729, 6.819, 15.806], [5.321, 4.601, 16.37], [3.347, 0.454, 24.677], [8.921, 2.195, 22.863], [3.629, 0.179, 17.323], [0.91, 7.447, 24.634], [0.906, 0.452, 24.628], [5.278, 9.213, 18.868], [6.236, 5.675, 20.575], [3.773, 7.654, 17.051], [10.037, 0.447, 23.153], [9.748, 8.488, 14.271], [0.449, 3.868, 13.45], [8.757, 2.017, 13.9], [5.37, 3.033, 14.667], [1.417, 4.683, 16.384], [4.827, 9.842, 14.711], [7.753, 2.224, 19.075], [8.496, 10.493, 17.391], [4.991, 7.406, 20.983], [0.94, 1.636, 16.339], [5.347, 3.812, 15.51], [6.587, 8.421, 16.505], [7.09, 0.547, 14.023], [1.238, 10.37, 14.867], [4.907, 2.026, 19.087], [8.194, 8.931, 16.865], [10.156, 3.906, 21.041], [7.96, 1.311, 13.358], [10.325, 4.845, 13.435], [2.179, 3.874, 20.486], [1.082, 5.755, 16.1], [9.298, 7.441, 19.447], [1.098, 0.762, 15.599]]}, "structure_after_r2SCAN": {"cell_angstrom": [10.5, 10.5, 30.0], "elements": "Si O O Si O O Si O O O O O O O O O O O Si Si O Si O O O O Si Si O O Si O O Si Si O Si O Si Si O O O O Si Si O O O O O O O Si Si O O O Si Si Si O O Si O O O Si O O O Si O Hf Hf O Hf O O O Hf O O Hf O O O O O O Hf Hf Hf O O O O Hf O Hf Hf O O Hf Hf O O Hf O Hf Hf O Hf O Hf O Hf O O O O O Hf O O Hf O O O Hf O O O O O O O O O O O Hf O Hf C C O O O O O O O O C O O O O Al O C O O C Al C", "tags": "11011001011100100110111101100100010001010000011110010010001101101000101011122212211221222112121122221112122112222112111122112212112121122122111211111111111111111111111", "positions_angstrom": [[3.95, 9.727, 11.538], [3.099, 6.503, 9.89], [6.627, 9.704, 5.458], [9.014, 0.916, 10.885], [7.395, 6.404, 12.403], [6.718, 4.893, 7.652], [4.509, 2.993, 8.365], [5.89, 2.933, 9.232], [7.6, 8.615, 7.75], [10.271, 0.242, 11.694], [5.211, 5.981, 11.099], [5.002, 6.53, 13.586], [5.556, 5.339, 5.314], [1.045, 4.351, 5.975], [4.123, 9.822, 9.928], [8.348, 3.036, 8.315], [1.243, 9.675, 5.589], [7.436, 4.994, 10.093], [1.848, 5.845, 10.771], [0.204, 8.68, 6.365], [3.881, 8.186, 11.952], [5.926, 10.058, 13.584], [2.593, 10.459, 12.073], [0.75, 6.922, 10.289], [4.457, 6.346, 7.434], [7.843, 1.233, 11.993], [4.161, 6.617, 12.184], [7.862, 9.688, 6.535], [9.864, 2.401, 6.278], [1.167, 4.35, 10.585], [4.021, 10.445, 8.474], [7.293, 3.114, 5.867], [2.915, 6.08, 5.341], [0.705, 2.907, 9.92], [3.371, 5.82, 8.497], [4.822, 3.277, 6.785], [7.117, 3.914, 8.895], [8.177, 10.392, 9.871], [1.555, 5.878, 6.231], [6.794, 6.286, 10.89], [3.652, 4.265, 8.914], [3.831, 10.454, 5.354], [1.917, 5.953, 7.812], [3.85, 1.557, 8.564], [6.113, 4.17, 6.313], [1.313, 0.241, 11.134], [6.876, 7.756, 10.125], [9.29, 9.3, 15.292], [5.264, 10.426, 12.154], [1.891, 1.73, 6.207], [5.171, 9.845, 7.493], [1.631, 1.671, 10.424], [8.015, 0.734, 7.023], [0.844, 2.901, 6.711], [6.582, 7.018, 13.699], [9.223, 9.119, 5.857], [2.683, 10.059, 7.639], [0.941, 3.118, 8.325], [0.353, 8.316, 9.518], [7.908, 8.791, 9.381], [2.395, 0.167, 6.152], [2.678, 5.874, 12.195], [6.699, 8.638, 13.483], [8.362, 2.306, 6.844], [1.281, 9.462, 10.153], [4.749, 7.971, 5.435], [0.517, 7.113, 5.974], [4.431, 6.442, 5.82], [9.3, 8.166, 9.85], [0.293, 8.938, 7.972], [9.696, 2.307, 10.301], [5.069, 9.499, 5.894], [7.774, 8.054, 20.457], [6.265, 3.042, 20.54], [9.209, 1.224, 19.155], [3.8, 9.877, 22.957], [4.918, 8.129, 23.246], [6.283, 1.126, 24.718], [1.284, 2.789, 13.429], [3.799, 6.382, 22.958], [4.916, 1.128, 23.243], [2.427, 6.989, 19.479], [10.248, 9.747, 19.216], [7.581, 9.871, 24.347], [3.8, 2.88, 22.956], [0.118, 8.156, 21.102], [9.051, 6.375, 22.958], [6.327, 2.872, 22.76], [8.725, 1.122, 24.769], [8.12, 5.312, 17.66], [7.061, 6.825, 17.14], [2.333, 9.876, 24.351], [1.108, 6.182, 20.648], [3.476, 4.63, 24.77], [5.768, 6.829, 18.765], [7.646, 4.889, 20.542], [8.725, 4.62, 24.768], [4.915, 4.63, 23.244], [8.73, 8.124, 24.775], [7.578, 2.871, 24.344], [4.03, 1.017, 19.284], [8.589, 8.073, 17.865], [7.901, 0.446, 20.39], [2.33, 2.878, 24.346], [3.984, 8.027, 19.133], [1.034, 4.628, 24.72], [9.052, 9.871, 22.957], [1.139, 10.018, 20.629], [10.061, 6.397, 19.327], [10.169, 8.123, 23.249], [10.165, 4.623, 23.244], [1.081, 9.866, 22.766], [7.58, 6.372, 24.347], [10.42, 1.153, 21.101], [6.48, 9.737, 20.669], [3.482, 8.13, 24.777], [1.158, 2.994, 20.652], [10.433, 2.952, 19.004], [7.166, 6.601, 15.126], [5.278, 1.06, 21.094], [6.329, 9.87, 22.762], [6.288, 8.124, 24.72], [4.825, 9.825, 16.651], [2.256, 1.414, 20.136], [6.284, 4.626, 24.718], [2.33, 6.378, 24.35], [10.359, 8.13, 13.603], [1.077, 2.872, 22.762], [5.212, 4.721, 21.137], [9.073, 4.522, 19.209], [6.328, 6.373, 22.762], [2.95, 9.601, 19.886], [1.078, 6.372, 22.764], [0.768, 7.384, 16.388], [5.269, 5.163, 16.636], [3.476, 1.129, 24.768], [9.05, 2.871, 22.954], [3.803, 0.834, 17.352], [1.039, 8.123, 24.725], [1.034, 1.128, 24.719], [5.401, 9.854, 18.922], [6.385, 6.378, 20.67], [3.836, 8.276, 17.178], [10.166, 1.122, 23.244], [9.837, 8.69, 14.452], [0.684, 3.747, 13.697], [8.884, 1.979, 13.853], [5.193, 3.358, 15.178], [1.384, 5.234, 17.009], [4.794, 10.091, 14.695], [7.882, 2.783, 19.304], [8.645, 11.092, 17.404], [5.093, 8.055, 21.075], [1.1, 1.976, 16.394], [5.24, 4.254, 15.901], [6.685, 8.991, 16.517], [7.069, 0.698, 14.004], [1.498, 10.506, 15.234], [4.99, 2.744, 19.146], [8.272, 9.524, 16.936], [10.245, 4.548, 21.126], [8.009, 1.354, 13.33], [10.605, 4.718, 13.953], [2.262, 4.552, 20.558], [1.08, 6.312, 16.706], [9.399, 8.094, 19.549], [1.311, 0.995, 15.815]]}, "run_times": ["melt and quench of 2 cells with the learned potential PET-MAD, 64 runs (167 atoms): 2,160 to 5,905 s each on 4 vCPUs (AMD EPYC, Intel Xeon).", "r²SCAN relaxation, 125 runs (167 atoms): 148 to 845 s each on 16 vCPUs (AMD EPYC, Intel Xeon).", "HSE06 single point, 4 runs (167 atoms): 375 to 515 s each on 16 vCPUs (AMD EPYC)."]}